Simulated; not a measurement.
{"formula": "Cu3VSe4", "space_group": "P-43m", "property": "point defect", "of": {"defect": "Se vacancy"}, "method": {"name": "DD-RSH-CAM supercell at one k-point, with the atoms held where r²SCAN left them after a search in PBEsol, and corrected for its size", "program": "VASP 6.6.1, with our DFT code for the band gap and the permittivities, and pydefect 0.10.1 for the correction", "known_error": "Seven anion vacancies' levels were 0.2 eV from measured ones on average."}, "notes": ["Charges from +2 to 0 were calculated, in a supercell of 48 atoms whose images lie 9.7 Å apart. There, at one mean-value k-point, away from Γ, VASP relaxed six defect structures with PBEsol, and then, with r²SCAN, the best at each charge that the defect held. A relaxation stops, often at its first step in the second functional, once it is predicted to gain under 4 meV more in the first or 8 meV in the second, and that gain is counted. One that runs out of steps may have up to 50 meV left. The size correction (after Kumagai and Oba) uses a static permittivity of 8.1.", "The remaining notes are on the crystal's structure and ground state.", "r²SCAN puts Cu's and Ag's filled d levels too high, so such a compound's gap is typically 0.6 to 1.1 eV too narrow, and can close."], "caution": "Some of these results are doubtful; see the notes after them.", "values": {"host_band_gap_eV": 2.15, "stable_charges": null, "transition_levels": [{"charges": "+1/0", "above_valence_band_eV": null, "below_conduction_band_eV": null}]}, "structure": {"cell": {"a": 5.582}, "sites": [["Cu", "3c", 0, 0.5, 0.5], ["V", "1b", 0.5, 0.5, 0.5], ["Se", "4e", 0.2573, 0.2573, 0.2573]], "relaxed_in": "r²SCAN", "starting_structure": "a calculated one from the Materials Project"}, "ground_state": {"method": "r²SCAN", "program": "our DFT code", "energy_above_hull_meV_per_atom": 0, "magnetic_order": "none"}, "notes_on_the_results": {"notes": ["VASP then ran DD-RSH-CAM on two of the defect's structures and on the perfect cell, with the atoms held. Those are the states that were stable in r²SCAN or might become so, and the hybrid hasn't tested any other charge. The valence-band top is the perfect cell's highest level, moved by r²SCAN's step from its k-point to the true top, and the gap of 2.1 eV is DD-RSH-CAM's by our DFT code. DD-RSH-CAM's share of exact exchange falls from 100% at short range to 13% at long range, which is the inverse of the crystal's electronic permittivity, and is half way between at 0.4 Å. Where a band edge is made of d levels whose shell isn't full, DD-RSH-CAM's gap can be far too wide: by 1 to 3 eV in the monoxides from MnO to NiO (Liu et al., 2020, J. Phys.: Condens. Matter 32, 015502). In our tests it is 0.7 eV too wide in TiO₂, whose shell is empty, and in LiCoO₂, whose cobalt has no moment, it is 6.5 eV where HSE06 gives 4.2. In our tests DD-RSH-CAM gives Cu₂O its measured gap, but makes those of CuCl, CuBr and CuI 0.5 to 0.8 eV too wide.", "As the Fermi level rises through the gap, the defect's charge seems to go from +1 to 0. (+1/0) isn't settled, and came out 0.91 eV above the valence-band top and 1.24 eV below the conduction-band bottom. No negative state was found to be stable in the gap.", "Counting from the valence-band top, the study from r²SCAN's energies, in HSE06's gap of 1.7 eV, has (+1/0) at 0.80 eV. That puts (+1/0) 0.94 eV below HSE06's conduction-band bottom.", "At a charge of +1, with one unpaired electron and 61% of the atoms' spin on five V, its nearest V (at first 2.35 Å away) moves about 0.15 Å outwards, and its 3 nearest Cu (at first 2.39 Å away) move about 0.4 Å outwards. At a charge of 0, its nearest V (at first 2.35 Å away) moves about 0.2 Å outwards, and its 3 nearest Cu (at first 2.39 Å away) move about 0.05 Å inwards.", "At a charge of 0, DD-RSH-CAM leaves a force of 1.0 eV/Å, net of any in the perfect cell, on an atom, so that state might gain up to some tenths of an eV by relaxing.", "At a charge of +1 the host's own atoms have taken moments in the hybrid, which the runs without spin lack. That can make it far too stable, so these levels and energies can't be trusted. No run was made at a negative charge, since the search stops where PBEsol shows no level of the defect's own for more electrons, so such a state isn't ruled out."]}, "run_times": {"this_property": ["Our DFT code, r²SCAN DFPT permittivity and Born charges with their ground state (8 atoms, 128 k-points, further k-points of its own for the field's response): 27 s on 4 vCPUs (AMD EPYC).", "Our DFT code, RPA@r²SCAN dielectric matrix at one q-point with its ground state (8 atoms, 4 k-points, 726 empty bands, 150 eV screening cutoff): 8 s on 16 vCPUs (AMD EPYC).", "Our DFT code, DD-RSH-CAM single point (8 atoms, 5×5×5 k-mesh): 48 s on 16 vCPUs (AMD EPYC).", "Our DFT code, DD-RSH-CAM's screened stand-in single point with band energies (8 atoms, 5×5×5 k-mesh, bands at 4 k-points): 2.2 min on 16 vCPUs (AMD EPYC).", "Our DFT code, r²SCAN single point (8 atoms, 54 k-points): 7 s on 4 vCPUs (AMD EPYC).", "Our DFT code, HSE06 single point with band energies (8 atoms, 5×5×5 k-mesh, bands at 4 k-points): 63 s on 16 vCPUs (AMD EPYC).", "Our DFT code, r²SCAN single point with band energies (8 atoms, 108 k-points, bands at 4 k-points): 13 s on 4 vCPUs (Intel Xeon).", "Our DFT code, r²SCAN DFPT Γ-point phonons, permittivity and Born charges with their ground state (8 atoms, 128 k-points, further k-points of its own for the field's response): 59 s on 4 vCPUs (AMD EPYC 9R45).", "pydefect, finite-size charge corrections, 7 runs: 2 to 4 s each on 4 vCPUs, summing to 17 s.", "Its runs, timed or not, include those on the perfect crystal, and the semilocal search for the defect's structures."]}}